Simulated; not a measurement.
{"formula": "KBa2ReO6", "space_group": "P2_1/c", "property": "electric field gradients and quadrupole couplings", "method": {"name": "r²SCAN", "program": "dft", "known_error": "In our tests on 74 crystals, 83 quadrupole couplings of various elements lay typically 10% from the measured ones, and within 25% four times in five, though small ones can be far off."}, "notes": ["The gradients are for atoms at rest. Vzz is the tensor's principal value of largest size. A coupling is the size of eQVzz/h, for the isotope's tabulated quadrupole moment Q (Stone, IAEA, INDC(NDS)-0833, 2021). A site's number counts its element's sites in the structure's order. The gradients are calculated with harder PAW data than usual, which can change the gradients at elements other than Re by about a tenth.", "Spin–orbit coupling is left out, which can move the gradients at and beside Re. In our tests it moved some heavy elements' by next to nothing, and Bi's in Bi₂Se₃ by over half.", "The remaining notes are on the crystal's structure and ground state.", "The gap in r²SCAN is typically 20 to 30% too narrow, by our tests."], "structure": {"cell": {"a": 6.038, "b": 6.267, "c": 10.525, "beta": 125.02}, "sites": [["K", "2a", 0, 0, 0], ["Ba", "4e", 0.2365, 0.0474, 0.7469], ["Re", "2d", 0.5, 0, 0.5], ["O", "4e", 0.2099, 0.1667, 0.4637], ["O", "4e", 0.2853, 0.747, 0.9459], ["O", "4e", 0.3767, 0.0369, 0.2919]], "relaxed_in": "r²SCAN", "starting_structure": "a calculated one from the Alexandria database"}, "values": {"sites": {"K": {"Vzz_1e21_V_per_m2": 0.87, "asymmetry": 0.67, "isotope": "39K", "quadrupole_coupling_size_MHz": 1.27, "highest_NQR_line_MHz": 0.683}, "Ba": {"Vzz_1e21_V_per_m2": -7.04, "asymmetry": 0.08, "isotope": "137Ba", "quadrupole_coupling_size_MHz": 40.2, "highest_NQR_line_MHz": 20.1}, "Re": {"Vzz_1e21_V_per_m2": -1.59, "asymmetry": 0.8, "Vzz_axis": "at 45° to its shortest bond (to O)", "isotope": "187Re", "quadrupole_coupling_size_MHz": 74.8, "highest_NQR_line_MHz": 20.4}, "O1": {"Vzz_1e21_V_per_m2": -0.89, "asymmetry": 0.4, "isotope": "17O", "quadrupole_coupling_size_MHz": 0.554, "highest_NQR_line_MHz": 0.161}, "O2": {"Vzz_1e21_V_per_m2": -1.26, "asymmetry": 0.76, "isotope": "17O", "quadrupole_coupling_size_MHz": 0.782, "highest_NQR_line_MHz": 0.215}, "O3": {"Vzz_1e21_V_per_m2": 0.99, "asymmetry": 0.68, "isotope": "17O", "quadrupole_coupling_size_MHz": 0.611, "highest_NQR_line_MHz": 0.171}}}, "ground_state": {"method": "r²SCAN", "program": "dft", "energy_above_hull_meV_per_atom": 0, "magnetic_order": "none"}, "notes_on_the_results": {"notes": ["By Löwdin's projections, Re's d orbitals hold 4.48 electrons, and dxy + dx²−y² − (dxz + dyz)/2 − dz² is −0.01, with z along the axis of Vzz. These counts move charge from anions to cations, so they compare only between sites with like neighbours, and to about 0.03 electron. A positive imbalance makes Vzz more positive, but uneven p orbitals, which aren't counted, often outweigh it."]}, "run_times": {"this_property": ["r²SCAN single point with electric field gradients (20 atoms, 120 k-points, 800 eV cutoff): 26 s on 16 vCPUs (Intel Xeon).", "r²SCAN single point (20 atoms, 120 k-points): 19 s on 16 vCPUs (Intel Xeon).", "Together these used 12 vCPU-minutes."]}}